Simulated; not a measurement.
{"formula": "Na3Ga(HPO4)(PO4)(OH)", "space_group": "C2/m", "property": "electric field gradients and quadrupole couplings", "method": {"name": "r²SCAN", "program": "dft", "known_error": "In our tests on 74 crystals, 83 quadrupole couplings of various elements lay typically 10% from the measured ones, and within 25% four times in five, though small ones can be far off."}, "notes": ["The gradients are for atoms at rest. Vzz is the tensor's principal value of largest size. A coupling is the size of eQVzz/h, for the isotope's tabulated quadrupole moment Q (Stone, IAEA, INDC(NDS)-0833, 2021). A site's number counts its element's sites in the structure's order.", "Our tests had no ²H. Where water or a CH₃, NH₃ or NH₄ group turns, a measured coupling is an average, and can be far smaller.", "The remaining notes are on the crystal's structure and ground state.", "The gap in r²SCAN is typically 20 to 30% too narrow, by our tests."], "caution": "Some of these results are doubtful; see the notes after them.", "structure": {"cell": {"a": 15.384, "b": 7.151, "c": 7.031, "beta": 96.48}, "sites": [["Na", "4e", 0.25, 0.25, 0], ["Na", "4h", 0, 0.2358, 0.5], ["Na", "4i", 0.3873, 0, 0.789], ["Ga", "4f", 0.25, 0.25, 0.5], ["H", "4i", 0.0588, 0, 0.893], ["H", "4i", 0.189, 0, 0.6827], ["P", "4i", 0.1188, 0, 0.2015], ["P", "4i", 0.3799, 0, 0.2743], ["O", "4i", 0.0269, 0, 0.2605], ["O", "4i", 0.117, 0, 0.974], ["O", "4i", 0.2411, 0, 0.6179], ["O", "4i", 0.3332, 0, 0.072], ["O", "4i", 0.4786, 0, 0.2829], ["O", "8j", 0.147, 0.3227, 0.6148], ["O", "8j", 0.17, 0.178, 0.2648]], "relaxed_in": "r²SCAN", "starting_structure": "a calculated one from the Materials Project"}, "values": {"sites": {"Na1": {"Vzz_1e21_V_per_m2": -2.46, "asymmetry": 0.99, "isotope": "23Na", "quadrupole_coupling_size_MHz": 6.18, "highest_NQR_line_MHz": 3.56}, "Na2": {"Vzz_1e21_V_per_m2": 0.46, "asymmetry": 0.21, "isotope": "23Na", "quadrupole_coupling_size_MHz": 1.16, "highest_NQR_line_MHz": 0.583}, "Na3": {"Vzz_1e21_V_per_m2": -1.74, "asymmetry": 0.1, "isotope": "23Na", "quadrupole_coupling_size_MHz": 4.37, "highest_NQR_line_MHz": 2.19}, "Ga": {"Vzz_1e21_V_per_m2": 4.37, "asymmetry": 0.74, "Vzz_axis": "towards a neighbouring O", "isotope": "69Ga", "quadrupole_coupling_size_MHz": 18.1, "highest_NQR_line_MHz": 9.84}, "H1": {"Vzz_1e21_V_per_m2": 2.54, "asymmetry": 0.15, "isotope": "2H", "quadrupole_coupling_size_MHz": 0.175, "highest_NQR_line_MHz": 0.138}, "H2": {"Vzz_1e21_V_per_m2": 4.26, "asymmetry": 0.05, "isotope": "2H", "quadrupole_coupling_size_MHz": 0.294, "highest_NQR_line_MHz": 0.225}, "P1": {"Vzz_1e21_V_per_m2": 3.34, "asymmetry": 0.65}, "P2": {"Vzz_1e21_V_per_m2": -3.13, "asymmetry": 0.97}, "O1": {"Vzz_1e21_V_per_m2": 8.26, "asymmetry": 0.46, "isotope": "17O", "quadrupole_coupling_size_MHz": 5.11, "highest_NQR_line_MHz": 1.48}, "O2": {"Vzz_1e21_V_per_m2": 11.9, "asymmetry": 0.84, "isotope": "17O", "quadrupole_coupling_size_MHz": 7.34, "highest_NQR_line_MHz": 1.99}, "O3": {"Vzz_1e21_V_per_m2": 11.4, "asymmetry": 0.89, "isotope": "17O", "quadrupole_coupling_size_MHz": 7.04, "highest_NQR_line_MHz": 1.9}, "O4": {"Vzz_1e21_V_per_m2": 8.32, "asymmetry": 0.01, "isotope": "17O", "quadrupole_coupling_size_MHz": 5.15, "highest_NQR_line_MHz": 1.54}, "O5": {"Vzz_1e21_V_per_m2": 8.21, "asymmetry": 0.17, "isotope": "17O", "quadrupole_coupling_size_MHz": 5.08, "highest_NQR_line_MHz": 1.52}, "O6": {"Vzz_1e21_V_per_m2": 9.98, "asymmetry": 0.38, "isotope": "17O", "quadrupole_coupling_size_MHz": 6.18, "highest_NQR_line_MHz": 1.8}, "O7": {"Vzz_1e21_V_per_m2": 9.75, "asymmetry": 0.34, "isotope": "17O", "quadrupole_coupling_size_MHz": 6.04, "highest_NQR_line_MHz": 1.77}}}, "ground_state": {"method": "r²SCAN", "program": "dft", "energy_above_hull_meV_per_atom": 0, "magnetic_order": "none"}, "notes_on_the_results": {"notes": ["By Löwdin's projections, Ga's p orbital along the axis of Vzz holds 0.43 electrons, and the two across it 0.42 each on average. These counts move charge from anions to cations, so they compare only between sites with like neighbours, and to about 0.03 electron. In our tests an imbalance of under 0.2 electron followed the gradient poorly.", "Where the asymmetry is near 1, Vzz's sign and axis say little."]}, "run_times": {"this_property": ["r²SCAN single point with electric field gradients (34 atoms, 120 k-points): 13 s on 16 vCPUs (AMD EPYC).", "r²SCAN single point (34 atoms, 120 k-points): 16 s on 16 vCPUs (AMD EPYC).", "Together these used 7.7 vCPU-minutes."]}}